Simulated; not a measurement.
{"formula": "Fe3Ir2", "space_group": "C2/m", "property": "altermagnetism and spin splitting", "method": {"name": "r²SCAN", "program": "dft", "known_error": "Its classing of a given order agreed with a second analysis for all 137 antiferromagnets in our tests, so it is as sure as the calculated order and structure."}, "notes": ["The values leave out spin–orbit coupling.", "The remaining notes are on the crystal's structure and ground state.", "r²SCAN puts the magnetic metals Cr, Fe and Co too low in energy beside many of their compounds, so one that has been made can seem unstable, most of all where that element is among its competing phases.", "r²SCAN can give a metal moments that are too large, or that the real one lacks, and can choose the wrong order."], "values": {"is_altermagnet": false, "largest_spin_moment_within_a_sphere_μB": 3.03}, "structure": {"cell": {"a": 8.169, "b": 3.747, "c": 5.831, "beta": 133.19}, "sites": [["Fe", "2a", 0, 0, 0], ["Fe", "4i", 0.1964, 0, 0.599], ["Ir", "4i", 0.4088, 0, 0.205]], "relaxed_in": "r²SCAN", "starting_structure": "a calculated one from the Alexandria database"}, "ground_state": {"method": "r²SCAN", "program": "dft", "energy_above_hull_meV_per_atom": 99, "magnetic_order": "antiferromagnetic"}, "notes_on_the_results": {"notes": ["In the calculated order, spins are opposed in all of the Fe2–Fe2 pairs at 2.56 Å and in all at 2.64 Å. An element's sites are numbered as they come in the structure. The real crystal's pattern can be another.", "It isn't an altermagnet, since a translation takes one spin's atoms to the other's, which makes the two spins' bands the same at every k-point. None of the orders that were searched is one."]}}